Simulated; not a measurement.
{"series": "Cr adatoms at steps of Re", "what_changes": "the step", "about": "These values are gathered from the members' own records, and the series may have further members that aren't given here. A pair of members is compared in the methods that have both. The methods disagree on it if two put it in opposite orders, each by more than any stated margin, and it's otherwise too close to tell if one is within that margin. Signs are counted likewise. A percentage is null where the mean size is within the margin. Agreement between methods doesn't show that they're right.", "quantities": [{"quantity": "barrier for hopping along the step's foot, in eV", "methods_and_checks": ["Plane-wave PAW in the DFT code. Sites and paths were searched on a learned potential that was corrected to each member's first method, and were converged in every semilocal one, while any hybrid's values are single points. The steps lie only four to six rows apart, and wider terraces weren't tried. That, the slab's thinness and its k-mesh can each move a small value by a large part of itself. A barrier for hopping is the highest saddle on the lowest route that was found from the adatom's lowest site to a copy of it, less that site's energy. Against 5 measured barriers along steps, r²SCAN+rVV10's median error is 35% (0.27 eV), and against 10 measured Ehrlich–Schwoebel barriers it is 0.15 eV (120% of their mean size), with 0.68 eV the worst. PBEsol's are 39% and 136%, and RPBE's 30% and 98%. Always guessing the median measured value would err by 18% and 0.05 eV (44%), so both miss our marks. It was noticed afterwards that one measured descent probably counts from a trap at the step's brink. Counted so, r²SCAN+rVV10's median error falls to 0.10 eV (85%), which still misses. Real steps have kinks, at which descent can be easier."], "members": [{"member": "a B step (with a triangular microfacet) of Re(0001)", "note": "Its own record lists a doubt.", "r²SCAN+rVV10": 0.191, "PBEsol": 0.117, "RPBE": 0.148}, {"member": "an A step (with a square microfacet) of Re(0001)", "note": "Its own record lists a doubt.", "r²SCAN+rVV10": 0.465, "PBEsol": 0.765, "RPBE": 0.506}], "agreement": {"margin": 0.02, "all methods": {"on_each_member's_sign": {"agree": 2, "disagree": 0}, "on_each_pair's_order": {"agree": 1, "disagree": 0}}, "PBEsol against r²SCAN+rVV10": {"on_each_member's_sign": {"agree": 2, "disagree": 0}, "on_each_pair's_order": {"agree": 1, "disagree": 0}, "mean_difference": 0.113, "mean_absolute_difference_as_percent_of_the_mean_size": 57.0, "mean_absolute_difference_in_changes_between_members_as_percent_of_their_mean_size": 136.5}, "RPBE against r²SCAN+rVV10": {"on_each_member's_sign": {"agree": 2, "disagree": 0}, "on_each_pair's_order": {"agree": 1, "disagree": 0}, "mean_difference": -0.001, "mean_absolute_difference_as_percent_of_the_mean_size": 12.8, "mean_absolute_difference_in_changes_between_members_as_percent_of_their_mean_size": 30.7}}}, {"quantity": "Ehrlich–Schwoebel barrier, by a hop, in eV", "methods_and_checks": ["Plane-wave PAW in the DFT code. Sites and paths were searched on a learned potential that was corrected to each member's first method, and were converged in every semilocal one, while any hybrid's values are single points. The steps lie only four to six rows apart, and wider terraces weren't tried. That, the slab's thinness and its k-mesh can each move a small value by a large part of itself. An Ehrlich–Schwoebel barrier is the descent's saddle less that of the terrace's hop. Against 5 measured barriers along steps, r²SCAN+rVV10's median error is 35% (0.27 eV), and against 10 measured Ehrlich–Schwoebel barriers it is 0.15 eV (120% of their mean size), with 0.68 eV the worst. PBEsol's are 39% and 136%, and RPBE's 30% and 98%. Always guessing the median measured value would err by 18% and 0.05 eV (44%), so both miss our marks. It was noticed afterwards that one measured descent probably counts from a trap at the step's brink. Counted so, r²SCAN+rVV10's median error falls to 0.10 eV (85%), which still misses. Real steps have kinks, at which descent can be easier."], "members": [{"member": "a B step (with a triangular microfacet) of Re(0001)", "note": "Its own record lists a doubt.", "r²SCAN+rVV10": 0.444, "PBEsol": 0.505, "RPBE": 0.38}, {"member": "an A step (with a square microfacet) of Re(0001)", "note": "Its own record lists a doubt.", "r²SCAN+rVV10": 0.445, "PBEsol": 0.462, "RPBE": 0.354}], "agreement": {"margin": 0.02, "all methods": {"on_each_member's_sign": {"agree": 2, "disagree": 0}, "on_each_pair's_order": {"agree": 0, "disagree": 0, "too_close_to_tell": 1}}, "PBEsol against r²SCAN+rVV10": {"on_each_member's_sign": {"agree": 2, "disagree": 0}, "on_each_pair's_order": {"agree": 0, "disagree": 0, "too_close_to_tell": 1}, "mean_difference": 0.039, "mean_absolute_difference_as_percent_of_the_mean_size": 8.8, "mean_absolute_difference_in_changes_between_members_as_percent_of_their_mean_size": null}, "RPBE against r²SCAN+rVV10": {"on_each_member's_sign": {"agree": 2, "disagree": 0}, "on_each_pair's_order": {"agree": 0, "disagree": 0, "too_close_to_tell": 1}, "mean_difference": -0.0775, "mean_absolute_difference_as_percent_of_the_mean_size": 17.4, "mean_absolute_difference_in_changes_between_members_as_percent_of_their_mean_size": null}}}, {"quantity": "energy at the step's foot, from the terrace, in eV", "methods_and_checks": ["Plane-wave PAW in the DFT code. Sites and paths were searched on a learned potential that was corrected to each member's first method, and were converged in every semilocal one, while any hybrid's values are single points. The steps lie only four to six rows apart, and wider terraces weren't tried. That, the slab's thinness and its k-mesh can each move a small value by a large part of itself. It is negative where the step's foot binds the adatom more strongly than the terrace does. It wasn't checked against measurements."], "members": [{"member": "a B step (with a triangular microfacet) of Re(0001)", "note": "Its own record lists a doubt.", "r²SCAN+rVV10": -0.541, "PBEsol": -0.631, "RPBE": -0.48}, {"member": "an A step (with a square microfacet) of Re(0001)", "note": "Its own record lists a doubt.", "r²SCAN+rVV10": -0.893, "PBEsol": -1.014, "RPBE": -0.848}], "agreement": {"margin": 0.02, "all methods": {"on_each_member's_sign": {"agree": 2, "disagree": 0}, "on_each_pair's_order": {"agree": 1, "disagree": 0}}, "PBEsol against r²SCAN+rVV10": {"on_each_member's_sign": {"agree": 2, "disagree": 0}, "on_each_pair's_order": {"agree": 1, "disagree": 0}, "mean_difference": -0.105, "mean_absolute_difference_as_percent_of_the_mean_size": 14.7, "mean_absolute_difference_in_changes_between_members_as_percent_of_their_mean_size": 8.8}, "RPBE against r²SCAN+rVV10": {"on_each_member's_sign": {"agree": 2, "disagree": 0}, "on_each_pair's_order": {"agree": 1, "disagree": 0}, "mean_difference": 0.053, "mean_absolute_difference_as_percent_of_the_mean_size": 7.4, "mean_absolute_difference_in_changes_between_members_as_percent_of_their_mean_size": 4.5}}}, {"quantity": "adsorption energy at the step's foot, in eV", "methods_and_checks": ["Plane-wave PAW in the DFT code. Sites and paths were searched on a learned potential that was corrected to each member's first method, and were converged in every semilocal one, while any hybrid's values are single points. The steps lie only four to six rows apart, and wider terraces weren't tried. That, the slab's thinness and its k-mesh can each move a small value by a large part of itself. An adsorption energy is from the clean slab and the free atom, and is negative where the atom binds. Against 26 measured adsorption energies of metal atoms, nearly all on metals, r²SCAN+rVV10's median error is 26% (0.53 eV; always guessing the measured median gives 15%), and it binds too strongly in 21. That misses our mark of 10%."], "members": [{"member": "a B step (with a triangular microfacet) of Re(0001)", "note": "Its own record lists a doubt.", "r²SCAN+rVV10": -3.486, "PBEsol": -4.051, "RPBE": -3.048}, {"member": "an A step (with a square microfacet) of Re(0001)", "note": "Its own record lists a doubt.", "r²SCAN+rVV10": -3.881, "PBEsol": -4.626, "RPBE": -3.484}], "agreement": {"margin": 0.02, "all methods": {"on_each_member's_sign": {"agree": 2, "disagree": 0}, "on_each_pair's_order": {"agree": 1, "disagree": 0}}, "PBEsol against r²SCAN+rVV10": {"on_each_member's_sign": {"agree": 2, "disagree": 0}, "on_each_pair's_order": {"agree": 1, "disagree": 0}, "mean_difference": -0.655, "mean_absolute_difference_as_percent_of_the_mean_size": 17.8, "mean_absolute_difference_in_changes_between_members_as_percent_of_their_mean_size": 45.6}, "RPBE against r²SCAN+rVV10": {"on_each_member's_sign": {"agree": 2, "disagree": 0}, "on_each_pair's_order": {"agree": 1, "disagree": 0}, "mean_difference": 0.417, "mean_absolute_difference_as_percent_of_the_mean_size": 11.3, "mean_absolute_difference_in_changes_between_members_as_percent_of_their_mean_size": 10.4}}}]}